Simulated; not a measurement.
{"formula": "CrCo6Al5", "space_group": "Cmmm", "property": "relaxed structure and formation energy", "method": {"name": "r²SCAN", "program": "dft", "known_error": "On magnetic metals in our tests, it missed measured formation enthalpies by 0.08 eV per atom and volumes by 2% on average. Its competing phases and elements may have used any of our builds. Put on one zero, their energies agreed within 0.13 meV per atom in nine of ten, but about one magnetic run in fifty ended in another state."}, "notes": ["A learned potential took the relaxation's first steps, and DFT finished it. No distortion of lower symmetry was looked for, except any that an order of spins or orbitals brings, so the crystal may be unstable against one.", "The hull is built from a list of measured and predicted phases of these elements, in the same method. Most of those were relaxed by a learned potential and then loosely by DFT, which in a few left the potential's cell as it was.", "In our tests the cohesive energies of 22 transition metals missed by 0.4 eV per atom on average, and a compound carries its elements' errors in proportion.", "The states at the Fermi level are averaged over about 0.1 eV.", "A label such as Co1 counts that element's sites, in the structure's order.", "The formation energy is relative to antiferromagnetic bcc Cr, ferromagnetic fcc Co (lower in r²SCAN than its usual form) and fcc Al.", "Our list of phases has no other structure of this formula, so none was compared.", "r²SCAN puts the magnetic metals Cr, Fe and Co too low in energy beside many of their compounds, so one that has been made can seem unstable, most of all where that element is among its competing phases. In our tests, the formation energies of CoSb, Co₂P, Zr₂Co, HfCo₂, FeGe, FeSi and Cr₃Si lay about 0.1 to 0.2 eV per atom above measured ones, but those of Pt's alloys with Cr or Fe (CrPt₃, FePt, FePt₃ and Fe₃Pt) lay about as far below.", "r²SCAN can give a metal moments that are too large, or that the real one lacks, and can choose the wrong order."], "structure": {"cell": {"a": 4.045, "b": 12.133, "c": 5.581}, "sites": [["Cr", "2a", 0, 0, 0], ["Co", "4l", 0, 0.5, 0.2494], ["Co", "8n", 0, 0.1666, 0.2502], ["Al", "2d", 0, 0, 0.5], ["Al", "4i", 0, 0.3347, 0], ["Al", "4j", 0, 0.3336, 0.5]], "relaxed_in": "r²SCAN", "before_relaxation": {"source": "a calculated one from the Alexandria database", "space_group": "Cmmm", "cell": {"a": 4.05, "b": 12.151, "c": 5.672}, "sites": [["Cr", "2a", 0, 0, 0], ["Co", "4l", 0, 0.5, 0.2472], ["Co", "8n", 0, 0.1663, 0.2493], ["Al", "2d", 0, 0, 0.5], ["Al", "4i", 0, 0.3348, 0], ["Al", "4j", 0, 0.3341, 0.5]]}}, "values": {"formation_energy_eV_per_atom": -0.401, "energy_above_hull_meV_per_atom": 47, "cohesive_energy_eV_per_atom": 4.55, "band_gap_eV": 0.0, "states_at_fermi_level_per_eV_per_atom": 0.47, "unenhanced_sommerfeld_coefficient_mJ_per_K2_per_mol_of_atoms": 1.1, "density_g_per_cm3": 6.55, "volume_Å3_per_atom": 11.41, "magnetic_order": "antiferromagnetic", "kind_of_order_is_decided_in_this_method": true, "net_moment_μB_per_formula_unit": 0.0, "dimensions_of_bonding": 3, "is_polar": false, "nearest_neighbours_Å": {"Co–Al": 2.44, "Cr–Co": 2.46}, "neighbours": {"Cr": "8 Co at 2.46 Å and 6 Al (2 at 2.79 and 4 at 2.85 Å)", "Co1": "6 Al (2 at 2.44 and 4 at 2.46 Å), 2 Cr at 2.46 Å and 6 Co (1 at 2.78, 1 at 2.80 and 4 at 2.86 Å)", "Co2": "7 Al (6 at 2.46 and 1 at 2.47 Å), 1 Cr at 2.46 Å and 6 Co (2 at 2.79 and 4 at 2.86 Å)", "Al1": "8 Co at 2.46 Å, 2 Cr at 2.79 Å and 4 Al at 2.86 Å", "Al2": "8 Co (2 at 2.44, 4 at 2.46 and 2 at 2.47 Å), 4 Al (2 at 2.79 and 2 at 2.88 Å) and 2 Cr at 2.85 Å", "Al3": "8 Co at 2.46 Å and 6 Al (2 at 2.79, 2 at 2.86 and 2 at 2.87 Å)"}, "lowest_mixture_of_other_formulas": [{"formula": "CoAl", "space_group": "Pm-3m", "share_of_atoms": 0.833, "formation_energy_eV_per_atom": -0.537, "structure_is_from": "the Materials Project"}, {"formula": "Co", "share_of_atoms": 0.083}, {"formula": "Cr", "share_of_atoms": 0.083}], "energy_above_that_mixture_meV_per_atom": 47}, "run_times": {"relaxation_and_ground_state": ["The learned potential PET-OMat, first guess at the structure, which DFT may not use (12 atoms): 9 s on 4 vCPUs (AMD EPYC).", "r²SCAN single point, 2 runs (12 atoms): 17 s (72 k-points, spin-polarised) and 18 s (320 k-points, light settings) on 4 vCPUs (AMD EPYC).", "r²SCAN single point, 53 runs (spin-polarised): from 7 s (12 atoms, 384 k-points, light settings) to 3.2 min (48 atoms, 192 k-points) on 16 vCPUs (AMD EPYC), summing to 21 min.", "r²SCAN relaxation, 9 runs (spin-polarised): from 18 s (12 atoms, 270 k-points, 6 steps) to 92 s (24 atoms, 150 k-points, 8 steps) on 16 vCPUs (AMD EPYC), summing to 5.8 min.", "r²SCAN single point with band energies (24 atoms, 384 k-points, bands at 147 k-points, spin-polarised): 60 s on 16 vCPUs (AMD EPYC).", "Together these used 7.5 vCPU-hours."]}}